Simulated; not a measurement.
{"formula": "Fe2CuAl", "space_group": "I4/mmm", "property": "band gap", "method": {"name": "HSE06, without phonons or spin–orbit coupling", "program": "dft", "known_error": "In our tests HSE06 closed several narrow gaps, of up to 0.3 eV, and an optical one of 0.75 eV. A zero can also be false where the real crystal has a lower symmetry."}, "notes": ["The remaining notes are on the crystal's structure and ground state.", "r²SCAN puts the magnetic metals Cr, Fe and Co too low in energy beside many of their compounds, so one that has been made can seem unstable, most of all where that element is among its competing phases.", "r²SCAN can give a metal moments that are too large, or that the real one lacks, and can choose the wrong order."], "structure": {"cell": {"a": 3.533, "c": 7.791}, "sites": [["Fe", "4d", 0, 0.5, 0.25], ["Cu", "2a", 0, 0, 0], ["Al", "2b", 0, 0, 0.5]], "relaxed_in": "r²SCAN", "starting_structure": "a calculated one from the Alexandria database"}, "values": {"band_gap_eV": 0.0}, "ground_state": {"method": "r²SCAN", "program": "dft", "energy_above_hull_meV_per_atom": 49, "band_gap_eV": 0.0, "magnetic_order": "ferromagnetic"}, "notes_on_the_results": {"notes": ["Neither spin has a gap at the Fermi level in HSE06."]}, "run_times": {"this_property": ["HSE06 single point with band energies (4 atoms, 432 k-points, bands at 7 k-points, spin-polarised): 19 s on 16 vCPUs (AMD EPYC).", "HSE06 single point (4 atoms, 432 k-points, spin-polarised): 13 s on 16 vCPUs (AMD EPYC).", "Together these used 8.5 vCPU-minutes."]}}